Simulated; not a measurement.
{"formula": "CuMg6ZnO8", "space_group": "P4/mmm", "property": "magnetocrystalline anisotropy and orbital moments", "method": {"name": "r²SCAN with spin–orbit coupling, by second variation with a local stand-in for r²SCAN's exchange–correlation kernel in the spins' response", "program": "dft", "known_error": "On insulators with first-row d³ or high-spin d⁵ ions in our tests, it missed the measured anisotropy by up to 0.35 meV per magnetic atom."}, "notes": ["These values belong to the calculated collinear order, which may well not be the real one, and another order would have others.", "The finest k-mesh has 1,200 points, with 166 empty bands and a smearing of 0.1 eV.", "In the calculated order, spins are opposed in half of the Cu–Cu pairs at 4.25 Å and in all at 6.01 Å. The real crystal's pattern can be another.", "An element's sites are numbered as they come in the structure.", "The remaining notes are on the crystal's structure and ground state.", "In our tests on ten oxides and oxychlorides of divalent Cu, the gap in r²SCAN with a U missed measured ones by 0.4 eV on average, and was from 1.0 too narrow to 0.4 too wide.", "r²SCAN+U can choose the wrong magnetic order, or give one to a crystal that really has none."], "caution": "Some of these results are doubtful; see the notes after them.", "values": {"anisotropy_constant_MJ_per_m3": null}, "structure": {"cell": {"a": 4.25, "c": 8.308}, "sites": [["Cu", "1a", 0, 0, 0], ["Mg", "1b", 0, 0, 0.5], ["Mg", "1d", 0.5, 0.5, 0.5], ["Mg", "4i", 0, 0.5, 0.2459], ["Zn", "1c", 0.5, 0.5, 0], ["O", "2e", 0, 0.5, 0.5], ["O", "2f", 0, 0.5, 0], ["O", "2g", 0, 0, 0.2457], ["O", "2h", 0.5, 0.5, 0.2529]], "relaxed_in": "r²SCAN+U (U = 3 eV on Cu)", "starting_structure": "a calculated one from the Alexandria database"}, "ground_state": {"method": "r²SCAN+U", "program": "dft", "energy_above_hull_meV_per_atom": 39, "magnetic_order": "antiferromagnetic", "kind_of_order_is_decided_in_this_method": false}, "notes_on_the_results": {"notes": ["None of the figures below is given as a value, since r²SCAN loses the gap that the crystal has in its ground state.", "Spin–orbit coupling is added to the collinear state by second variation. In r²SCAN the spin moments within atomic spheres are Cu ±0.53; O2 ±0.07 and 0.00; O3 ±0.06 μB. This calculation leaves out the U, so its moments and gap differ from the ground state's.", "The easiest direction comes out as c. Spins along a cost 0.236 meV per magnetic atom more, and along b, the hardest, 0.351. The barrier between the first two is K = 0.251 MJ/m³, to within about 0.004 from the k-points and their smearing. The order has less symmetry than the crystal, and this is for the domain whose spins are reversed by the shortest step along b and kept by that along a.", "Orbital moments within atomic spheres, in second variation, with the spins along c and then along a, and positive where parallel to the atom's spin: Cu 0.020 and 0.052 μB.", "The remaining notes are on the crystal's structure and ground state.", "The magnetic order is undecided, since the lowest states are too close to rank with confidence."]}, "run_times": {"this_property": ["r²SCAN single point with force-theorem magnetic anisotropy, 6 runs (32 atoms, spin-polarised): from 54 s (60 k-points) to 4.3 min (150 k-points, 1,200-point k-mesh for the non-self-consistent bands) on 16 vCPUs (AMD EPYC), summing to 13 min.", "pymatgen, Ewald sums of magnetic dipoles: 1 s on 4 vCPUs (AMD EPYC).", "Together these used 3.4 vCPU-hours."]}}